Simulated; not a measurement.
{"property": "capture of carriers at a defect's level", "host": "monoclinic HfO₂", "formula": "HfO2", "space_group": "P2_1/c", "defect": "Br on a site of O", "symbol": "Br_O", "level": "(+3/+2)", "lies_on": "site 2 of O's 2 kinds (3 Hf at a mean 2.08 Å in the crystal)", "series": ["Capture at the levels of Br_O in monoclinic HfO₂", "Capture at the (+3/+2) level of Br_O in monoclinic HfO₂, alone and with a neighbouring defect", "Capture at the (+3/+2) level of defects on a site of O in monoclinic HfO₂", "Capture at the (+3/+2) level of Br on an anion's site, in several hosts"], "method": "Every value is calculated by DFT, and not measured, in our plane-wave PAW DFT code. Each is under its method's name: the screened hybrid HSE06; DD-r²SCAN, which is r²SCAN with a share of 1/ε∞ = 0.22 of unscreened exact exchange; the middle-range hybrid HISS; or plain r²SCAN, whose gap is too narrow. The cell has 144 sites, on r²SCAN's lattice, with one mean-value k-point and smooth cutoffs centred on 510 eV (HSE06 and HISS) and 540 eV (DD-r²SCAN and r²SCAN). Each charge's start came from a search of many sites, shapes and spins in r²SCAN and HSE06. HSE06 relaxed those starts. To find two states that a downhill path joins, one charge's structure is then given the other charge and relaxed. Each method relaxed both states at those spins, and followed each along the line through the minima, with closed shells kept unpolarised. Lower electronic states were searched for at both minima's structures, and not at the other points. The points take a looser SCF tolerance than the default, which moved a test's energy by under 0.2 meV. Where the carrier leaves its orbital on the defect, the difference of the two curves is extended as a straight line. Levels have Kumagai and Oba's correction (Phys. Rev. B 89, 195205), and count from that method's own band edges. The ions beyond the cell are added, as a second vibration that a point charge displaces, to the relaxation energies, Huang–Rhys factors, light, barriers and cross-sections. Cross-sections follow Alkauskas, Yan and Van de Walle (Phys. Rev. B 90, 075202), on each method's anharmonic curves. All take HSE06's electron–phonon coupling with the bands within 26 meV of the edge, uncorrected for the cell's charge, and a point charge's Sommerfeld factor at HSE06's harmonic mean mass. That analysis is by our own code. There is no spin–orbit coupling, dispersion term, vibrational entropy or narrowing of the gap by vibrations.", "lab_check": {"result": "This kind missed most of the marks that were set before it was compared with measurements. Only its levels passed. The figures are HSE06's, mostly for Si, Ge and GaN, and no gate oxide or silicon nitride was checked.", "levels": "Passed in HSE06 and DD-r²SCAN, and missed in the other two. 55 of 57 were found, and missed by 0.13 eV on average (10% of the gap), and by up to 0.67. DD-r²SCAN's missed by 0.13, HISS's by 0.18 and r²SCAN's by 0.28. Differences within a host missed by 0.14 eV, which is 90% of their mean size, though those over 0.2 eV had the right sign in 93% of pairs. The only three in oxides (Ga₂O₃ and ZnO) were all about 0.4 eV too shallow (34 to 71% of their depth). HSE06's gaps of GaN and AlN are 8% too narrow, and the other hybrids' 5 to 16% too wide. Oxides' gaps may be further off.", "relaxation_energies": "Missed. 20 were too large by 0.17 eV on average (53% of the measured mean), as an offset and not a factor, and the other hybrids' were larger still. In GaN about 0.07 eV of that comes from how the measured ones are defined. Changes within a host were good to 28%, and those over 0.1 eV had the right sign in 96% of pairs. Ten phonon energies were 37% too low, largely as they leave out the ions beyond the cell.", "light": "Missed. All 16 energies were too low, by 0.45 eV on average (17%; DD-r²SCAN's missed by 12% and HISS's by 11%) and by up to 1.3 in ZnO, though changes over 0.2 eV within a host all had the right sign. Ten widths in GaN were within 11% on average, but their order was unreliable.", "cross_sections": "Missed badly. 30 of 44 got a value. The 16 that release under three times their relaxation energy were off by a median factor of 10, and by up to 10⁵. The other 14 were off by a median factor of about 6,000, and by up to 10¹⁰ or more, nearly all too low, as were all 7 at attractive centres.", "barriers": "Missed. The cross-sections' own had a value for only 11, which missed by 0.02 eV on average, or as much as their size. Of the 16 classical barriers on the curves, 8 were under 0.1 eV, and the rest were 0.12 to 2.3 eV. So a high barrier or a small cross-section here doesn't show that the real capture is slow."}, "known_error": "A random sample, of 69 levels of 25 defects, was repeated in HSE06 in a cell about twice as large, at one k-point. In gaps over 2 eV the levels moved by 0.3% of the gap on average, the relaxation energies by 1.5% of their mean and the barriers by 5% of theirs. In narrower gaps those were 1.3%, 7% and 27%, the last mostly in a few cases. Cross-sections typically moved under twofold, but at worst by over 10⁵ (in Ge). By the later, fuller set of those repeats, about one in nine distances between the minima, and one in seven Huang–Rhys factors, moved by 10% or more. Searching 26 crossings in all coordinates changed their barriers by about 20% of their mean, and lowered 5 by over 0.1 eV. In a small cell, VASP's HSE06 repeated 172 sums of the two relaxation energies to 0.3% of their mean in the wider gaps, and to 0.5% in the narrower. In one more it ended in another electronic state, and was 55% higher. A barrier that rests on an extended curve is rough. Searching 47 defects again, with three times the random moves, found a state that was over 0.1 eV lower at 5 of their 154 stable charges (3%), all in oxides.", "definitions": "Q is the mass-weighted distance along the straight line from the higher charge's minimum (x = 0) to the lower's (x = 1). A charge's relaxation energy is its energy at the other's structure above its own minimum. Its phonon energy is from the cell's curvature along Q about that minimum, and its Huang–Rhys factor counts the phonons in its relaxation. A barrier on the curves is the least classical energy at which the two states meet, with the carrier at its band's edge. Tunnelling or a crossing off the line can make a real activation energy far lower, and a repulsive centre's field adds to it. Marcus's is (released − λ)²/4λ, for the mean relaxation energy λ, where the two are within twofold. A capture is inverted if it releases more than the final charge's relaxation energy. Light's energies are vertical ones, between the level and that band's edge. They're given where they lie in the gap and both charges keep the carrier on the defect, and don't show that it glows. A width is at half height, for a Gaussian. It takes one vibration along the line for all those in the cell, and so is narrower than they would give wherever soft and stiff ones both take part. A cross-section is for direct capture by many phonons alone, into one final structure, and is the coefficient over √(3kT/m), with the density-of-states mass. It leaves out capture through excited or hydrogen-like states, other vibrations, Auger capture and light, so a real one can be far larger. The carrier is taken to be in its band, though many oxides trap holes by themselves. A host's atom between the sites, with an empty site beside it, has sometimes just swung aside by about 1 Å, with its bonds whole. A small v is a vacancy.", "notes_with_values_in_HSE06_unless_they_name_another_method": ["In this host HSE06 traps a hole with no defect, about 0.11 eV from its band's edge. So a defect binds one only by as much as its level is deeper than that.", "Some of these results are doubtful; see the notes after them."], "band_gap_eV": {"HSE06": 5.72, "DD-r²SCAN": 6.58, "HISS": 6.58, "r²SCAN": 4.59}, "level_above_valence_band_eV": {"HSE06": 1.18, "DD-r²SCAN": 1.4, "HISS": 1.6, "r²SCAN": 0.33}, "distance_between_the_minima_u½Å": {"HSE06": 6.84, "DD-r²SCAN": 7.19, "HISS": 7.32, "r²SCAN": 6.54}, "longest_move_of_an_atom_Å": {"HSE06": 0.55, "DD-r²SCAN": 0.58, "HISS": 0.59, "r²SCAN": 0.52}, "part_of_each_relaxation_energy_from_ions_beyond_the_cell_eV": 0.28, "states": [{"charge": 3, "net_spin_μB": 0, "structure_in_HSE06": "One Br lies between the sites, with 2 O at 1.94 to 2.03 Å and 3 Hf at 2.55 to 2.85 Å. A 3-fold site of O is empty, 1.55 Å from the Br.", "relaxation_is_a_rough_one_from_an_extended_curve_in": "r²SCAN", "relaxation_energy_eV": {"HSE06": 2.01, "DD-r²SCAN": 2.16, "HISS": 2.51, "r²SCAN": 1.37}, "phonon_energy_meV": {"HSE06": 25, "DD-r²SCAN": 25, "HISS": 27, "r²SCAN": 22}, "Huang_Rhys_factor": {"HSE06": 72.0, "DD-r²SCAN": 77.0, "HISS": 85.0, "r²SCAN": 52.0}}, {"charge": 2, "net_spin_μB": 1, "structure_in_HSE06": "One Br lies between the sites, with 8 O at 2.34 to 2.95 Å and 4 Hf at 2.52 to 2.99 Å. A 3-fold site of O is empty, 1.05 Å from the Br. Only an atom's twelve nearest neighbours are counted, and others may be as near as the last.", "relaxation_energy_eV": {"HSE06": 2.95, "DD-r²SCAN": 3.13, "HISS": 3.33, "r²SCAN": 2.62}, "phonon_energy_meV": {"HSE06": 21, "DD-r²SCAN": 21, "HISS": 22, "r²SCAN": 19}, "Huang_Rhys_factor": {"HSE06": 130.0, "DD-r²SCAN": 140.0, "HISS": 140.0, "r²SCAN": 130.0}}], "electron_capture": {"reaction": "Br_O(+3) + e⁻ → Br_O(+2)", "centre": "attractive", "energy_released_eV": {"HSE06": 4.54, "DD-r²SCAN": 5.18, "HISS": 4.97, "r²SCAN": 4.26}, "barrier_rests_on_an_extended_curve_in": "HSE06, DD-r²SCAN, HISS and r²SCAN", "Marcus's_barrier_eV": {"HSE06": 0.43, "DD-r²SCAN": 0.61, "HISS": 0.36, "r²SCAN": 0.64}, "emitted_light_eV": {"HSE06": 1.59, "DD-r²SCAN": 2.05, "HISS": 1.65, "r²SCAN": 1.64}, "its_width_at_0_K_eV": {"HSE06": 0.69, "DD-r²SCAN": 0.71, "HISS": 0.73, "r²SCAN": 0.68}, "doubts_on_the_cross_section": "An attractive centre often captures much faster through its hydrogen-like states.", "direct_multiphonon_cross_section_at_300_K_cm²": {"HSE06": 6.7e-16, "DD-r²SCAN": 1e-17, "HISS": 5.9e-16, "r²SCAN": 4.3e-16}, "its_range_among_the_hybrids_in_decades": 1.8, "in_HSE06": {"coupling_eV_per_u½Å": 0.021, "coupling_taken_at": "Br_O(+2)", "Sommerfeld_factor_at_300_K": 31.0, "coefficient_at_300_K_cm³_per_s": 6.3e-09, "cross_section_cm²": {"150 K": 8.5e-17, "450 K": 2.7e-15}, "its_activation_energy_near_300_K_eV": 0.09}}, "hole_capture": {"reaction": "Br_O(+2) + h⁺ → Br_O(+3)", "centre": "repulsive", "energy_released_eV": {"HSE06": 1.18, "DD-r²SCAN": 1.4, "HISS": 1.6, "r²SCAN": 0.33}, "Marcus's_barrier_eV": {"HSE06": 0.17, "DD-r²SCAN": 0.15, "HISS": 0.15, "r²SCAN": 0.35}, "absorbed_light_that_frees_the_carrier_eV": {"HSE06": 4.13, "DD-r²SCAN": 4.54, "HISS": 4.93, "r²SCAN": 2.95}, "doubts_on_the_cross_section": "A point charge overstates the repulsion of so heavy or weakly screened a carrier.", "direct_multiphonon_cross_section_at_300_K_cm²": {"HSE06": 1.8e-21, "DD-r²SCAN": 5.2e-21, "HISS": 1.8e-21, "r²SCAN": 1e-24}, "its_range_among_the_hybrids_in_decades": 0.5, "in_HSE06": {"coupling_eV_per_u½Å": 0.027, "coupling_taken_at": "Br_O(+3)", "Sommerfeld_factor_at_300_K": 6.9e-06, "coefficient_at_300_K_cm³_per_s": 1.2e-14, "cross_section_cm²": {"150 K": 1.3e-24, "450 K": 4.3e-20}, "its_activation_energy_near_300_K_eV": 0.23}}, "agreement_between_methods": {"the_level_lies": {"in the gap's lower half": "HSE06, DD-r²SCAN, HISS and r²SCAN"}, "the_lower_barrier_on_the_curves_is": {"the hole's": "HSE06, DD-r²SCAN and HISS", "the electron's": "r²SCAN"}, "the_electron's_capture_is": {"inverted": "HSE06, DD-r²SCAN, HISS and r²SCAN"}, "the_hole's_capture_is": {"not inverted": "HSE06, DD-r²SCAN, HISS and r²SCAN"}, "range_of_λ_among_the_hybrids_as_percent_of_its_mean": 16}, "atoms_in_HSE06": {"orbital_that_takes_the_carrier": "By Löwdin's projections at x = 0.4 and one k-point, which can make like atoms differ, it has 37% on Br1 (mostly p), 25% on O2 (mostly p) and 19% on O1 (mostly p), and 1% on the half of the atoms that is furthest from the defect.", "bonds_and_near_distances_that_change_most_Å_from_+3_to_+2": ["O1–Br1 1.943 → 2.551", "Hf5–Br1 3.286 → 3.755", "Hf1–Br1 3.443 → 2.995", "Hf2–Br1 2.846 → 2.523", "O2–Br1 2.035 → 2.343", "Hf6–Br1 3.521 → 3.303"], "columns": "atom | place at x = 0, in Å from the defect's middle | move to x = 1, in Å | moments at x = 0 and 1, in μB | Bader charges likewise", "nearest_atoms": ["Br1 | 0.03 0.37 -0.68 | 0.16 -0.31 0.42 | 0.00 0.26 | 0.25 -0.38", "O1 | -0.54 2.16 -0.20 | -0.24 0.25 -0.02 | 0.00 0.02 | -1.16 -1.34", "O2 | 0.40 -1.25 -1.85 | 0.10 -0.14 -0.22 | 0.00 0.54 | -1.21 -1.03", "O3 | 2.01 -0.86 1.53 | 0.12 -0.04 0.05 | 0.00 0.00 | -1.42 -1.42", "Hf1 | 0.73 0.36 2.69 | 0.01 -0.01 -0.02 | 0.00 0.01 | 2.76 2.75", "Hf2 | 1.29 -2.11 -0.07 | 0.04 -0.08 -0.01 | 0.00 0.01 | 2.72 2.68", "O4 | -1.06 1.25 2.18 | 0.01 0.05 0.03 | 0.00 0.02 | -1.37 -1.37", "Hf3 | -2.20 0.73 0.50 | 0.08 0.12 -0.09 | 0.00 0.01 | 2.67 2.68", "O5 | -0.06 1.50 -3.04 | -0.08 -0.15 0.15 | 0.00 0.00 | -1.35 -1.36", "Hf4 | 1.69 0.36 -2.76 | -0.05 -0.02 0.07 | 0.00 0.00 | 2.75 2.77", "O6 | -0.60 -2.83 -0.20 | 0.05 -0.07 -0.08 | 0.00 0.00 | -1.37 -1.36", "O7 | -0.45 -1.21 3.21 | 0.00 0.01 -0.01 | 0.00 0.00 | -1.37 -1.36", "O8 | 2.29 1.82 -1.27 | -0.03 -0.04 0.02 | 0.00 0.00 | -1.41 -1.41", "Hf5 | -1.33 2.92 -2.25 | 0.00 -0.03 0.05 | 0.00 0.00 | 2.78 2.77", "Hf6 | 3.37 0.73 0.38 | -0.01 -0.02 0.01 | 0.00 0.00 | 2.77 2.78"]}, "curves_in_HSE06": {"columns": "x | Q in u½Å | the cell's energy in eV above its own minimum, of Br_O(+3) | of Br_O(+2). Brackets mark a point that the curve leaves out, as one charge's electrons are changing their state there or before it, and a dash one that wasn't obtained.", "points": ["-0.74 | -5.06 | 2.600 | –", "-0.56 | -3.82 | 1.415 | –", "-0.38 | -2.62 | 0.623 | –", "-0.22 | -1.50 | 0.190 | (4.002)", "0.00 | 0.00 | 0.000 | 2.666", "0.20 | 1.37 | 0.124 | 1.614", "0.40 | 2.74 | 0.434 | 0.863", "0.60 | 4.10 | 0.844 | 0.375", "0.80 | 5.47 | 1.288 | 0.095", "1.00 | 6.84 | 1.721 | 0.000", "1.24 | 8.51 | (2.214) | 0.154", "1.48 | 10.12 | (2.756) | 0.609", "1.72 | 11.77 | – | 1.404", "1.98 | 13.51 | – | 2.604"]}, "host_crystal": {"primitive_cell_Å": ["5.1136 0.0000 -0.0068", "0.0000 5.1816 0.0000", "-0.8647 0.0000 5.2237"], "supercell_matrix": [[-1, 2, -1], [1, 2, 1], [2, -1, -1]], "nearest_image_Å": 12.4, "means_over_directions_in_r²SCAN": {"optical_permittivity": 4.55, "static_permittivity": 17.6, "mean_longitudinal_optical_phonon_meV": 83}, "masses_of_one_band_and_valley_in_HSE06": {"electron": {"density_of_states": 1.6, "harmonic_mean": 1.3}, "hole": {"density_of_states": 3.1, "harmonic_mean": 2.7}}}, "notes_on_the_results": {"notes_with_values_in_HSE06_unless_they_name_another_method": ["In Br_O(+3), Br has left its site.", "At the other charge's structure Br_O(+3) has a lower electronic state than the one whose values are given: by 0.21 eV in HSE06 (net spin 0 μB), 0.42 eV in DD-r²SCAN (net spin 0 μB) and 0.48 eV in HISS (net spin 0 μB).", "In Br_O(+2), Br has left its site.", "Br_O(+2) is never the lowest charge (a negative U), by at least 0.25 eV: +3 and +1 are equal at 0.91 eV from the valence band's edge."]}, "run_times": ["HSE06 relaxation and search for lower electronic states in our DFT code, 3 runs (144 atoms): 32 to 56 s each on one H200.", "HSE06 in our DFT code: both charges' relaxations, the points of both curves, and the searches for lower electronic states (144 atoms): 249 s on one H200.", "HSE06 relaxation of the perfect supercell, and band edges in the primitive cell, in our DFT code (144 atoms): 19 s on one H200.", "HSE06 electron–phonon couplings with the band edges in our DFT code (144 atoms): 159 s on one H200.", "DD-r²SCAN in our DFT code: both charges' relaxations, the points of both curves, and the searches for lower electronic states (144 atoms): 341 s on one H200.", "DD-r²SCAN relaxation of the perfect supercell, and band edges in the primitive cell, in our DFT code (144 atoms): 17 s on one H200.", "HISS in our DFT code: both charges' relaxations, the points of both curves, and the searches for lower electronic states (144 atoms): 315 s on one H100.", "HISS relaxation of the perfect supercell, and band edges in the primitive cell, in our DFT code (144 atoms): 49 s on one H200.", "r²SCAN in our DFT code: both charges' relaxations, the points of both curves, and the searches for lower electronic states (144 atoms): 1,197 s on 32 vCPUs (AMD EPYC).", "r²SCAN relaxation of the perfect supercell, and band edges in the primitive cell, in our DFT code (144 atoms): 20 s on 32 vCPUs (AMD EPYC)."]}